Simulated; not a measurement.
{"formula": "YScSi2O7", "space_group": "C2", "property": "infrared spectrum", "method": {"name": "r²SCAN, from the harmonic vibrations at Γ and the Born charges", "program": "dft", "known_error": "In our tests of r²SCAN on 200 measured infrared and Raman lines of 41 crystals, half of the frequencies were within 1.6% and nine in ten within 7%, soft ones worst, but no intensity was compared with a measurement."}, "notes": ["By symmetry, the optical modes are 14A + 16B, seen in both Raman and infrared spectra.", "Only a few kinds of bond are examined in naming a mode's motion, so it may also stretch others.", "The lines are at their harmonic, transverse frequencies. Stability away from Γ wasn't calculated. Intensities are areas, averaged over directions and for a mole of the formula as it's written. A relative one has the largest as 100. Brackets give the direction of the field that is absorbed. Only the main shares of the kinetic energy are given.", "The remaining notes are on the crystal's structure and ground state.", "The gap in r²SCAN is typically 20 to 30% too narrow, by our tests."], "caution": "Some of these results are doubtful; see the notes after them.", "structure": {"cell": {"a": 6.716, "b": 8.68, "c": 4.683, "beta": 101.65}, "sites": [["Y", "2a", 0, 0, 0], ["Sc", "2a", 0, 0.3885, 0], ["Si", "4c", 0.2197, 0.7048, 0.4138], ["O", "2b", 0, 0.7426, 0.5], ["O", "4c", 0.1169, 0.2, 0.2804], ["O", "4c", 0.2144, 0.546, 0.2268], ["O", "4c", 0.2437, 0.3515, 0.7873]], "relaxed_in": "r²SCAN", "starting_structure": "a calculated one from the Materials Project"}, "values": {"infrared_active_lines": 30, "strongest_line_cm-1": 915, "its_intensity_km_per_mol": 2143, "total_intensity_km_per_mol": 10125, "highest_polar_longitudinal_frequency_cm-1": 1128, "lines": [{"frequency_cm-1": 125, "symmetry": "B (⊥ b)", "relative_intensity": 3, "raman_active": true, "kinetic_energy": "Y 61%, Sc 20%, O 15%"}, {"frequency_cm-1": 164, "symmetry": "A (∥ b)", "relative_intensity": 3, "raman_active": true, "kinetic_energy": "O 74%, Y 20%", "motion": "bends Si₂O₇ groups"}, {"frequency_cm-1": 171, "symmetry": "B (⊥ b)", "relative_intensity": 0, "raman_active": true, "kinetic_energy": "O 87%", "motion": "bends Si₂O₇ groups"}, {"frequency_cm-1": 196, "symmetry": "A (∥ b)", "relative_intensity": 1, "raman_active": true, "kinetic_energy": "O 66%, Y 17%"}, {"frequency_cm-1": 200, "symmetry": "B (⊥ b)", "relative_intensity": 4, "raman_active": true, "kinetic_energy": "O 57%, Y 26%, Si 16%"}, {"frequency_cm-1": 210, "symmetry": "B (⊥ b)", "relative_intensity": 5, "raman_active": true, "kinetic_energy": "O 58%, Y 30%"}, {"frequency_cm-1": 253, "symmetry": "A (∥ b)", "relative_intensity": 2, "raman_active": true, "kinetic_energy": "O 74%, Sc 16%", "motion": "bends Si₂O₇ groups"}, {"frequency_cm-1": 293, "symmetry": "B (⊥ b)", "relative_intensity": 38, "raman_active": true, "kinetic_energy": "O 45%, Sc 44%"}, {"frequency_cm-1": 305, "symmetry": "A (∥ b)", "relative_intensity": 0, "raman_active": true, "kinetic_energy": "O 61%, Sc 20%, Y 16%"}, {"frequency_cm-1": 307, "symmetry": "B (⊥ b)", "relative_intensity": 18, "raman_active": true, "kinetic_energy": "Sc 64%, O 22%"}, {"frequency_cm-1": 336, "symmetry": "A (∥ b)", "relative_intensity": 43, "raman_active": true, "kinetic_energy": "O 50%, Sc 34%", "motion": "stretches Sc–O"}, {"frequency_cm-1": 376, "symmetry": "A (∥ b)", "relative_intensity": 0, "raman_active": true, "kinetic_energy": "O 92%", "motion": "bends Si₂O₇ groups"}, {"frequency_cm-1": 379, "symmetry": "B (⊥ b)", "relative_intensity": 8, "raman_active": true, "kinetic_energy": "O 88%", "motion": "bends Si₂O₇ groups"}, {"frequency_cm-1": 380, "symmetry": "B (⊥ b)", "relative_intensity": 1, "raman_active": true, "kinetic_energy": "O 81%"}, {"frequency_cm-1": 389, "symmetry": "B (⊥ b)", "relative_intensity": 8, "raman_active": true, "kinetic_energy": "O 81%, Si 17%", "motion": "bends Si₂O₇ groups"}, {"frequency_cm-1": 429, "symmetry": "A (∥ b)", "relative_intensity": 2, "raman_active": true, "kinetic_energy": "O 88%", "motion": "bends Si₂O₇ groups"}, {"frequency_cm-1": 481, "symmetry": "B (⊥ b)", "relative_intensity": 26, "raman_active": true, "kinetic_energy": "O 59%, Si 30%", "motion": "bends Si₂O₇ groups"}, {"frequency_cm-1": 485, "symmetry": "A (∥ b)", "relative_intensity": 0, "raman_active": true, "kinetic_energy": "O 53%, Si 42%", "motion": "bends Si₂O₇ groups"}, {"frequency_cm-1": 507, "symmetry": "A (∥ b)", "relative_intensity": 6, "raman_active": true, "kinetic_energy": "O 71%, Si 25%", "motion": "bends Si₂O₇ groups"}, {"frequency_cm-1": 507, "symmetry": "B (⊥ b)", "relative_intensity": 14, "raman_active": true, "kinetic_energy": "O 74%, Si 21%", "motion": "bends Si₂O₇ groups"}, {"frequency_cm-1": 544, "symmetry": "B (⊥ b)", "relative_intensity": 26, "raman_active": true, "kinetic_energy": "O 68%, Si 23%", "motion": "bends Si₂O₇ groups"}, {"frequency_cm-1": 572, "symmetry": "A (∥ b)", "relative_intensity": 6, "raman_active": true, "kinetic_energy": "O 89%", "motion": "bends Si₂O₇ groups"}, {"frequency_cm-1": 668, "symmetry": "A (∥ b)", "relative_intensity": 0, "raman_active": true, "kinetic_energy": "Si 56%, O 43%", "motion": "stretches Si–O symmetrically"}, {"frequency_cm-1": 847, "symmetry": "B (⊥ b)", "relative_intensity": 29, "raman_active": true, "kinetic_energy": "O 88%", "motion": "stretches Si–O"}, {"frequency_cm-1": 885, "symmetry": "A (∥ b)", "relative_intensity": 87, "raman_active": true, "kinetic_energy": "O 59%, Si 41%", "motion": "stretches Si–O antisymmetrically"}, {"frequency_cm-1": 915, "symmetry": "B (⊥ b)", "relative_intensity": 100, "raman_active": true, "kinetic_energy": "O 58%, Si 42%", "motion": "stretches Si–O antisymmetrically"}, {"frequency_cm-1": 922, "symmetry": "B (⊥ b)", "relative_intensity": 3, "raman_active": true, "kinetic_energy": "O 59%, Si 40%", "motion": "stretches Si–O antisymmetrically"}, {"frequency_cm-1": 927, "symmetry": "A (∥ b)", "relative_intensity": 0, "raman_active": true, "kinetic_energy": "O 74%, Si 26%", "motion": "stretches Si–O"}, {"frequency_cm-1": 953, "symmetry": "A (∥ b)", "relative_intensity": 0, "raman_active": true, "kinetic_energy": "O 68%, Si 32%", "motion": "stretches Si–O"}, {"frequency_cm-1": 1065, "symmetry": "B (⊥ b)", "relative_intensity": 35, "raman_active": true, "kinetic_energy": "O 87%", "motion": "stretches Si–O antisymmetrically"}]}, "ground_state": {"method": "r²SCAN", "program": "dft", "energy_above_hull_meV_per_atom": 0, "magnetic_order": "none"}, "notes_on_the_results": {"notes": ["The second strongest line, at 885 cm⁻¹, is 87% as strong as the strongest, so a small error could make them change places.", "The Born charges, as means over directions and each element's atoms, are 3.73 for Y, 3.75 for Sc, 3.53 for Si and −2.08 for O. A line's dipole needn't follow from the mean Born charges, since their principal values run from −3.27 to −1.22 for O."]}, "run_times": {"this_property": ["r²SCAN DFPT Γ-point phonons, permittivity and Born charges with their ground state (11 atoms, 75 k-points, further k-points of its own for the field's response): 19 s on 16 vCPUs (AMD EPYC)."]}}